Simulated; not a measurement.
{"formula": "K2Sr3I8", "space_group": "C2/m", "property": "band gap", "method": {"name": "HSE06, without phonons or spin–orbit coupling, but for the values that name the coupling", "program": "dft"}, "notes": ["HSE06's band edges were sought on its k-mesh, at points where the ground state's bands lie at or near their edges, and where its own levels pointed to a narrower gap. So a place that symmetry doesn't fix is usually taken from those bands, and is only rough.", "The change that spin–orbit coupling makes to the gap is from HSE06 made self-consistent with it.", "Coordinates of k are in the reciprocal axes of the conventional cell."], "values": {"band_gap_eV": 5.07, "gap_type": "indirect", "valence_top_at": "near k = (0.22, 0.42, −0.37)", "conduction_bottom_at": "Γ", "least_direct_gap_eV": 5.12, "least_direct_gap_at": "Γ", "band_gap_with_spin_orbit_eV": 4.79, "gap_type_with_spin_orbit": "indirect, but nearly direct", "least_direct_gap_with_spin_orbit_eV": 4.82}, "structure": {"cell": {"a": 17.242, "b": 9.481, "c": 8.135, "beta": 108.51}, "sites": [["K", "4i", 0.2616, 0, 0.8404], ["Sr", "2a", 0, 0, 0], ["Sr", "4h", 0, 0.2603, 0.5], ["I", "4i", 0.1112, 0, 0.4121], ["I", "4i", 0.3802, 0, 0.5653], ["I", "8j", 0.1144, 0.2381, 0.9051]], "relaxed_in": "r²SCAN+rVV10", "starting_structure": "a calculated one from the Alexandria database"}, "ground_state": {"method": "r²SCAN+rVV10", "program": "dft", "energy_above_hull_meV_per_atom": 41, "band_gap_eV": 4.58, "band_gap_with_spin_orbit_eV": 4.33, "magnetic_order": "none"}, "notes_on_the_results": {"on_the_method": {"known_error": "In our tests on ten ionic halides to which it gave 4 to 6 eV, HSE06 was 1.1 to 2.6 eV narrower than the measured band gap."}}, "run_times": {"this_property": ["HSE06 single point with band energies, 2 runs (13 atoms): 16 s (6 k-points, bands at 2 k-points) and 32 s (8 k-points, bands at 4 k-points) on 16 vCPUs (Intel Xeon).", "HSE06+SOC single point with band energies (13 atoms, 6 k-points, bands at 2 k-points): 2.7 min on 32 vCPUs (Intel Xeon).", "Together these used 99 vCPU-minutes."]}}